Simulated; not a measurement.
{"formula": "Ca6ScS8", "space_group": "Fm-3m", "property": "Bader charges", "method": {"name": "r²SCAN, with Bader's analysis of the density", "program": "our DFT code", "known_error": "In our tests on over 100 crystals, our DFT code's and VASP's mean charges of an element differed by 0.01 e in the median, and by about 0.3 e at most, in perchlorates, where our DFT code's match a calculation with all the electrons."}, "notes": ["Sites are numbered by element in the order of the structure's list, and are given only where an element's atoms differ by 0.05 e or more.", "A Bader charge is not an oxidation state: in a salt it's usually smaller, and in an alloy it also counts how the atoms share the space.", "Our own script averages the atoms' charges, and gives any maximum of the density on a bond between two like atoms of a non-metal or metalloid to those atoms.", "Electrons between the atoms, as in an electride, count as an atom's unless the density has a maximum there."], "values": {"mean_charges_e": {"Ca": 1.52, "Sc": 1.88, "S": -1.37}, "charges_of_unlike_sites_e": {"S1": -1.47, "S2": -1.34}, "mean_basin_volumes_Å3": {"Ca": 13.3, "Sc": 10.2, "S": 33.4}}, "structure": {"cell": {"a": 11.292}, "sites": [["Ca", "24d", 0, 0.25, 0.25], ["Sc", "4a", 0, 0, 0], ["S", "8c", 0.25, 0.25, 0.25], ["S", "24e", 0.2314, 0, 0]], "relaxed_in": "r²SCAN", "starting_structure": "a calculated one from the Alexandria database"}, "ground_state": {"method": "r²SCAN", "program": "our DFT code", "energy_above_hull_meV_per_atom": 91, "magnetic_order": "none"}, "notes_on_the_results": {"notes": ["The remaining notes are on the crystal's structure and ground state.", "The ground state's Fermi level lies about 0.2 eV below a gap of about 2.8 eV, with 1 hole between them for every 15 atoms."]}, "run_times": {"this_property": ["Our DFT code, r²SCAN single point with Bader charges (15 atoms, 7×7×7 k-mesh): 24 s on 4 vCPUs (Intel Xeon)."]}}